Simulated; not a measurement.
{"formula": "Ba2Ag3In5", "space_group": "P-4m2", "property": "Bader charges", "method": {"name": "r²SCAN, with Bader's analysis of the density", "program": "our DFT code", "known_error": "In our tests on over 100 crystals, our DFT code's and VASP's mean charges of an element differed by 0.01 e in the median, and by about 0.3 e at most, in perchlorates, where our DFT code's match a calculation with all the electrons."}, "notes": ["Sites are numbered by element in the order of the structure's list, and are given only where an element's atoms differ by 0.05 e or more.", "A Bader charge is not an oxidation state: in a salt it's usually smaller, and in an alloy it also counts how the atoms share the space.", "Our own script averages the atoms' charges, and gives any maximum of the density on a bond between two like atoms of a non-metal or metalloid to those atoms.", "Electrons between the atoms, as in an electride, count as an atom's unless the density has a maximum there."], "structure": {"cell": {"a": 4.885, "c": 11.698}, "sites": [["Ba", "2g", 0, 0.5, 0.2415], ["Ag", "1a", 0, 0, 0], ["Ag", "2g", 0, 0.5, 0.8827], ["In", "1b", 0.5, 0.5, 0], ["In", "1c", 0.5, 0.5, 0.5], ["In", "1d", 0, 0, 0.5], ["In", "2g", 0, 0.5, 0.6482]], "relaxed_in": "r²SCAN", "starting_structure": "a calculated one from the Alexandria database"}, "values": {"mean_charges_e": {"Ba": 1.28, "Ag": -0.47, "In": -0.23}, "charges_of_unlike_sites_e": {"Ag1": -0.29, "Ag2": -0.56, "In1": 0.0, "In2": -0.24, "In3": -0.25, "In4": -0.33}, "mean_basin_volumes_Å3": {"Ba": 29.1, "Ag": 25.6, "In": 28.8}}, "ground_state": {"method": "r²SCAN", "program": "our DFT code", "energy_above_hull_meV_per_atom": 37, "magnetic_order": "none"}, "notes_on_the_results": {"notes": ["The remaining notes are on the crystal's structure and ground state.", "Another structure of this formula, one from Alexandria in space group Ibam, lies 18 meV per atom below the crystal."]}, "run_times": {"this_property": ["Our DFT code, r²SCAN single point with Bader charges (10 atoms, 294 k-points): 50 s on 4 vCPUs (Intel Xeon)."]}}